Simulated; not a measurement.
{"formula": "CsCdInCl6", "space_group": "P312", "property": "Bader charges", "method": {"name": "r²SCAN+rVV10, with Bader's analysis of the density", "program": "our DFT code", "known_error": "In our tests on over 100 crystals, our DFT code's and VASP's mean charges of an element differed by 0.01 e in the median, and by about 0.3 e at most, in perchlorates, where our DFT code's match a calculation with all the electrons."}, "notes": ["A Bader charge is not an oxidation state: in a salt it's usually smaller, and in an alloy it also counts how the atoms share the space.", "Our own script averages the atoms' charges, and gives any maximum of the density on a bond between two like atoms of a non-metal or metalloid to those atoms.", "The remaining notes are on the crystal's structure and ground state.", "The gap of a halide in r²SCAN+rVV10 is typically 25 to 35% too narrow, by our tests."], "structure": {"cell": {"a": 6.661, "c": 7.74}, "sites": [["Cs", "1a", 0, 0, 0], ["Cd", "1d", "1/3", "2/3", 0.5], ["In", "1f", "2/3", "1/3", 0.5], ["Cl", "6l", 0.373, 0.0111, 0.6903]], "relaxed_in": "r²SCAN+rVV10", "starting_structure": "a calculated one from the Alexandria database"}, "values": {"mean_charges_e": {"Cs": 0.9, "Cd": 1.23, "In": 1.76, "Cl": -0.65}, "mean_basin_volumes_Å3": {"Cs": 38.9, "Cd": 15.8, "In": 13.6, "Cl": 32.6}}, "ground_state": {"method": "r²SCAN+rVV10", "program": "our DFT code", "energy_above_hull_meV_per_atom": 31, "magnetic_order": "none"}, "notes_on_the_results": {"notes": ["The basins leave out 11% of the cell, where the density is under 0.001 electrons per bohr³."]}, "run_times": {"this_property": ["Our DFT code, r²SCAN+rVV10 single point with Bader charges (9 atoms, 150 k-points): 33 s on 4 vCPUs (Intel Xeon)."]}}